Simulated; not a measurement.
{"formula": "Mn3Ga", "space_group": "I4/mmm", "property": "electric field gradients and quadrupole couplings", "method": {"name": "r²SCAN", "program": "dft", "known_error": "In our tests on 74 crystals, none a known magnet or with a U, 83 quadrupole couplings lay typically 10% from the measured ones, but small ones can be far off, and in four salts with nearly degenerate d orbitals Fe's Mössbauer splittings were mostly 1.6 to 3 times too large."}, "notes": ["The gradients are for atoms at rest. Vzz is the tensor's principal value of largest size. A coupling is the size of eQVzz/h, for the isotope's tabulated quadrupole moment Q (Stone, IAEA, INDC(NDS)-0833, 2021). A site's number counts its element's sites in the structure's order.", "The gradients are those of the magnetic state, whose order, uneven filling of the orbitals or slight distortion can give a site a gradient or an asymmetry that the structure's symmetry forbids. Where it makes a site's atoms differ, the largest is given. An NQR line leaves out the hyperfine field of that order, which would split it.", "The remaining notes are on the crystal's structure and ground state.", "r²SCAN can give a metal moments that are too large, or that the real one lacks, and can choose the wrong order.", "r²SCAN's large moments on Mn made several metals' volumes over 5% too large in our tests."], "caution": "Some of these results are doubtful; see the notes after them.", "structure": {"cell": {"a": 3.989, "c": 7.239}, "sites": [["Mn", "2a", 0, 0, 0], ["Mn", "4d", 0, 0.5, 0.25], ["Ga", "2b", 0, 0, 0.5]], "relaxed_in": "r²SCAN", "starting_structure": "a calculated one from the Materials Project"}, "values": {"sites": {"Mn1": {"Vzz_1e21_V_per_m2": -0.75, "asymmetry": 0.0, "isotope": "55Mn", "quadrupole_coupling_size_MHz": 5.97, "highest_NQR_line_MHz": 1.79}, "Mn2": {"Vzz_1e21_V_per_m2": 0.09, "asymmetry": 0.0, "isotope": "55Mn", "quadrupole_coupling_size_MHz": 0.724, "highest_NQR_line_MHz": 0.217}, "Ga": {"Vzz_1e21_V_per_m2": -0.54, "asymmetry": 0.0, "Vzz_axis": "along c", "isotope": "69Ga", "quadrupole_coupling_size_MHz": 2.21, "highest_NQR_line_MHz": 1.11}}}, "ground_state": {"method": "r²SCAN", "program": "dft", "energy_above_hull_meV_per_atom": 9, "magnetic_order": "ferrimagnetic"}, "notes_on_the_results": {"notes": ["By Löwdin's projections, Ga's p orbital along the axis of Vzz holds 1.08 electrons, and the two across it 1.08 each on average. These counts move charge from anions to cations, so they compare only between sites with like neighbours, and to about 0.03 electron. In our tests an imbalance of under 0.2 electron followed the gradient poorly.", "At Mn1 and Mn2, a coarser mesh of k-points may change the gradient by up to a quarter, or by 0.04 × 10²¹ V/m² where it is small.", "The remaining notes are on the crystal's structure and ground state.", "The crystal lies 9 meV per atom above another structure of this formula, one from the Materials Project in space group I4/mmm too, with much the same sites but 8% smaller in volume."]}, "run_times": {"this_property": ["r²SCAN single point with electric field gradients, 2 runs (4 atoms, spin-polarised): 32 s (6,912 k-points) and 91 s (18,000 k-points) on 16 vCPUs (AMD EPYC).", "r²SCAN single point (4 atoms, 3,888 k-points, spin-polarised): 1.8 min on 4 vCPUs (AMD EPYC).", "Together these used 40 vCPU-minutes."]}}